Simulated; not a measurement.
{"material": "amorphous Zr₅₁Ta₃₄Al₁₅ oxide", "family": "optical oxide films and glasses", "design": {"base": "Zr", "second": "Ta", "second_percent": 34, "third": "Al", "third_percent": 15, "fourth": null, "fourth_percent": 0}, "nominal_atomic_percent": {"Al": 4.85, "O": 67.69, "Ta": 10.99, "Zr": 16.48}, "method": "One cell of this glass, which learned potentials quenched from the melt and DFT then relaxed. One cell's values scatter about the glass's. Springs kept the hot anions from pairing. So fast a quench leaves more disorder than a real glass has, and the composition may really crystallise or unmix. VASP then calculated the cells in r²SCAN+rVV10 at one k-point, without spin. A cell counts as relaxed if no force is over 0.15 eV/Å. A learned potential proposes how the ions follow a strain or a field, and directions in which it slides are pinned. That can leave one cell's modulus a fifth too high. The moduli are Voigt's averages, an upper bound. Neighbours are counted within 1.32 times the cation's usual distance to its three nearest anions, and their means are over the cations. The mean bond length averages each kind of bond's median. The formation energy is from the elements' crystals and molecules, whose runs had their own cutoff and k-meshes, with no correction. The electrons' responses are plain r²SCAN's. The spectrum is of independent electrons on a finer mesh, with the empty bands raised by HSE06's shift. Tauc's line is fitted where α is 30,000 to 200,000 per cm, and no gap is given where it ends well below the cells' lowest transitions. The index is at 633 nm, from ε∞ in a finite field, with that spectrum's dispersion.", "check_against_measurements": {"summary": "Against measurements on dense films and bulk glasses of oxides and oxynitrides, this method's mean error, and its root-mean-square error in a change, were: density 1% low and 5% (45 cases); Young's modulus 18% low and 21% (29 cases); index 1% high and 3% (34 cases); dielectric constant κ 3% low and 37% (76 cases); Tauc gap 13% low and 23% (31 cases, and 1 with no value). Over amorphous materials of all sorts, they were 1% high and 2% for 50 bond lengths, and 1% high and 13% for 53 coordination numbers. No formation energy or thermal conductivity was compared.", "properties": {"density": {"bar": "met", "least_change_taken_as_resolved": "12%"}, "Young's modulus": {"bar": "missed, with an error in a change of 21% (23% among films), against a bar of 11% and 64% for predicting no change", "least_change_taken_as_resolved": "26%"}, "refractive index": {"bar": "missed, with an error in a change of 4.1% among films, against a bar of 3.5% and 19% for predicting no change", "least_change_taken_as_resolved": "7%"}, "dielectric constant κ": {"bar": "missed, with an error in a change of 37% (45% among films), against a bar of 15% and 90% for predicting no change", "least_change_taken_as_resolved": "57%"}, "Tauc gap": {"bar": "missed, with an error in a change of 23%, against a bar of 9% and 39% for predicting no change", "least_change_taken_as_resolved": "26%"}, "mean bond length": {"bar": "missed, with an error in a change of 2.7% among films, against a bar of 2% and 22% for predicting no change", "least_change_taken_as_resolved": "4%"}, "mean coordination number": {"bar": "missed, with an error in a change of 13% (15% among films), against a bar of 10% and 69% for predicting no change", "least_change_taken_as_resolved": "17%"}}}, "known_limit": "In the comparison with measurements, five of nine films with much La or Zr had a calculated κ of 1.6 to 1.8 times the measured one, though two of LaLuO₃ had a third too little. So a rise in κ that comes from adding either may not be real.", "atoms_in_the_cell": {"Al": 5, "O": 69, "Ta": 11, "Zr": 17}, "density_g_per_cm3": 6.334, "youngs_modulus_gpa": 107.043, "mean_coordination": 6.303, "mean_bond_length_angstrom": 2.054, "formation_energy_ev_per_atom": -3.38, "static_dielectric_constant": 22.983, "refractive_index": 2.131, "tauc_gap_ev": 4.828, "bulk_modulus_gpa": 93.089, "shear_modulus_gpa": 40.908, "electronic_dielectric_constant": 4.378, "hse06_gap_between_levels_at_gamma_ev": 4.783, "failures": [], "structure_from_the_learned_potential": {"cubic_cell_side_angstrom": 10.833, "positions_angstrom": {"Al": [[0.925, 6.358, 5.112], [3.607, 6.122, 9.974], [0.547, 1.515, 9.758], [8.386, 3.437, 3.579], [8.921, 2.573, 9.394]], "O": [[9.06, 10.594, 5.945], [8.16, 5.04, 4.446], [5.695, 1.024, 4.367], [4.511, 4.718, 6.474], [4.382, 3.084, 1.883], [7.889, 2.497, 5.001], [4.047, 8.494, 6.001], [0.453, 3.072, 5.458], [8.188, 6.321, 7.866], [5.817, 8.393, 7.951], [2.93, 4.458, 9.702], [0.558, 6.325, 1.117], [7.225, 2.086, 9.7], [6.261, 6.473, 6.095], [3.015, 2.968, 4.442], [5.074, 5.972, 8.955], [8.126, 9.322, 8.332], [8.866, 9.178, 0.029], [3.931, 1.755, 7.77], [1.906, 1.554, 2.567], [0.7, 10.087, 3.853], [9.73, 6.707, 10.096], [10.309, 6.86, 4.113], [9.3, 3.152, 7.665], [6.448, 3.782, 7.872], [2.291, 8.144, 2.966], [1.67, 4.092, 1.426], [8.159, 10.809, 3.418], [2.653, 6.117, 5.869], [3.33, 10.425, 3.236], [5.197, 0.766, 1.655], [0.069, 5.532, 6.478], [8.102, 8.07, 4.63], [1.125, 10.775, 9.136], [6.143, 4.381, 0.211], [7.085, 3.564, 2.409], [6.442, 1.149, 6.92], [2.774, 7.383, 0.151], [9.692, 0.928, 9.048], [4.746, 1.986, 10.283], [6.656, 6.621, 2.696], [9.051, 6.154, 1.648], [9.349, 8.647, 2.482], [10.458, 0.237, 1.444], [3.995, 5.485, 0.884], [5.438, 4.19, 4.264], [6.535, 9.734, 5.765], [8.219, 1.549, 1.228], [0.263, 4.927, 8.893], [1.604, 5.161, 3.872], [0.733, 8.904, 0.623], [5.664, 0.005, 8.999], [1.064, 8.119, 5.508], [2.878, 7.19, 8.565], [0.312, 8.447, 8.697], [3.264, 9.987, 8.33], [5.026, 8.888, 10.452], [6.854, 10.343, 0.403], [10.411, 2.786, 10.468], [8.59, 4.289, 10.047], [3.977, 5.929, 3.342], [0.804, 10.659, 6.6], [9.634, 8.191, 6.671], [2.961, 10.289, 0.374], [2.053, 1.92, 10.638], [3.288, 0.118, 5.911], [1.203, 2.275, 8.079], [7.107, 7.225, 10.364], [9.964, 3.373, 2.876]], "Ta": [[3.55, 4.756, 4.785], [10.038, 7.787, 0.838], [2.254, 0.619, 7.528], [8.434, 6.638, 3.391], [5.718, 2.055, 8.407], [6.931, 8.977, 9.828], [7.435, 0.597, 5.084], [0.14, 3.67, 7.19], [3.074, 3.343, 0.333], [8.672, 10.623, 1.538], [4.761, 10.719, 0.009]], "Zr": [[1.001, 3.182, 3.378], [6.444, 2.426, 0.829], [4.285, 6.781, 7.159], [6.556, 4.512, 5.905], [5.016, 10.149, 7.025], [4.064, 1.447, 3.333], [1.535, 10.386, 2.03], [10.416, 4.778, 0.03], [6.984, 5.435, 9.474], [2.579, 9.217, 4.759], [10.086, 10.133, 7.9], [2.106, 8.815, 9.699], [10.196, 6.714, 8.094], [2.412, 6.439, 1.956], [5.559, 5.053, 2.207], [10.099, 8.955, 4.722], [7.516, 8.058, 6.638]]}}, "structure_relaxed_by_dft": {"cubic_cell_side_angstrom": 10.781, "positions_angstrom": {"Al": [[0.966, 6.344, 5.111], [3.669, 6.07, 9.935], [0.567, 1.454, 9.788], [8.426, 3.577, 3.525], [8.857, 2.472, 9.433]], "O": [[8.881, 10.522, 5.891], [8.247, 5.159, 4.406], [5.578, 1.087, 4.456], [4.605, 4.78, 6.48], [4.395, 3.105, 1.909], [7.99, 2.494, 4.852], [4.092, 8.493, 5.947], [0.399, 2.972, 5.407], [8.084, 6.063, 7.629], [5.724, 8.435, 7.887], [2.998, 4.406, 9.599], [0.64, 6.304, 0.624], [7.129, 1.993, 9.602], [6.201, 6.653, 5.973], [3.062, 3.001, 4.437], [5.156, 6.018, 8.933], [7.92, 9.408, 8.218], [9.003, 9.28, 10.488], [3.891, 1.535, 7.639], [1.902, 1.549, 2.616], [0.759, 10.013, 3.905], [9.294, 6.406, 9.978], [10.364, 7.009, 4.115], [9.203, 3.065, 7.673], [6.441, 3.819, 7.882], [2.198, 7.97, 2.958], [1.643, 4.098, 1.437], [8.021, 0.004, 3.274], [2.709, 6.115, 5.821], [3.364, 10.309, 3.157], [5.245, 0.822, 1.657], [0.086, 5.442, 6.419], [8.233, 8.208, 4.605], [1.089, 10.61, 9.223], [6.09, 4.449, 0.208], [7.11, 3.612, 2.373], [6.47, 1.214, 6.877], [2.945, 7.374, 0.25], [9.636, 0.89, 9.093], [4.688, 2.037, 10.235], [6.743, 6.657, 2.64], [9.242, 6.071, 1.658], [9.079, 8.51, 2.097], [10.414, 0.232, 1.456], [3.932, 5.366, 0.878], [5.559, 4.345, 4.289], [6.413, 9.752, 5.671], [8.204, 1.54, 1.063], [0.195, 4.758, 8.84], [1.598, 5.144, 3.861], [0.77, 8.841, 0.711], [5.55, 0.045, 8.939], [1.173, 8.073, 5.665], [2.867, 7.108, 8.578], [0.222, 8.13, 9.073], [3.158, 9.834, 8.21], [4.852, 8.907, 10.321], [6.789, 10.195, 0.397], [10.378, 2.702, 10.496], [8.453, 4.073, 10.197], [3.968, 5.93, 3.28], [0.521, 10.384, 6.75], [9.585, 8.151, 6.88], [2.942, 10.296, 0.403], [2.059, 1.913, 10.63], [3.014, 0.053, 5.802], [1.147, 2.145, 8.062], [7.007, 7.279, 10.367], [9.958, 3.54, 2.652]], "Ta": [[3.652, 4.769, 4.768], [9.986, 7.723, 0.525], [2.092, 0.468, 7.457], [8.528, 6.808, 3.307], [5.668, 2.093, 8.312], [6.731, 8.953, 9.688], [7.421, 0.654, 4.988], [0.099, 3.574, 7.2], [3.109, 3.346, 0.328], [8.616, 10.555, 1.432], [4.725, 10.755, 0.028]], "Zr": [[1.0, 3.172, 3.425], [6.458, 2.514, 0.788], [4.293, 6.811, 7.16], [6.694, 4.743, 5.988], [4.891, 10.239, 6.924], [4.031, 1.433, 3.309], [1.503, 10.319, 2.047], [10.248, 4.599, 0.343], [7.102, 5.458, 9.467], [2.67, 9.019, 4.632], [9.95, 9.88, 8.297], [2.184, 8.72, 9.766], [10.116, 6.497, 8.084], [2.325, 6.294, 1.894], [5.586, 5.104, 2.21], [10.217, 9.05, 5.058], [7.45, 8.204, 6.519]]}}, "run_times": ["melt and quench on the learned potential PET-MAD-S 1.6 (with VASP's single points, to correct its pressure), 6 runs (99 to 102 atoms): 5,817 to 7,504 s each on 4 vCPUs (AMD EPYC).", "r²SCAN+rVV10 relaxation in VASP, 6 runs (99 to 102 atoms): 271 to 4,268 s each on 16 vCPUs (AMD EPYC, Intel Xeon).", "r²SCAN response to a field in VASP, 4 runs (99 to 102 atoms): 963 to 2,712 s each on 16 vCPUs (AMD EPYC, Intel Xeon).", "r²SCAN+rVV10 force constants in VASP, 4 runs (99 to 102 atoms): 515 to 1,458 s each on 16 vCPUs (AMD EPYC, Intel Xeon).", "r²SCAN+rVV10 elastic constants in VASP, 6 runs (99 to 102 atoms): 804 to 1,342 s each on 16 vCPUs (AMD EPYC, Intel Xeon).", "HSE06 levels in VASP, 4 runs (99 to 102 atoms): 261 to 370 s each on 16 vCPUs (AMD EPYC).", "r²SCAN optical spectrum in VASP, 4 runs (99 to 102 atoms): 584 to 1,253 s each on 16 vCPUs (AMD EPYC, Intel Xeon)."]}